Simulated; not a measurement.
{"formula": "VNiPt4", "space_group": "C2/m", "property": "Bader charges", "method": {"name": "r²SCAN, with Bader's analysis of the density", "program": "our DFT code", "known_error": "In our tests on over 100 crystals, our DFT code's and VASP's mean charges of an element differed by 0.01 e in the median, and by about 0.3 e at most, in perchlorates, where our DFT code's match a calculation with all the electrons."}, "notes": ["Sites are numbered by element in the order of the structure's list, and are given only where an element's atoms differ by 0.05 e or more.", "A Bader charge is not an oxidation state: in a salt it's usually smaller, and in an alloy it also counts how the atoms share the space.", "Our own script averages the atoms' charges, and gives any maximum of the density on a bond between two like atoms of a non-metal or metalloid to those atoms.", "Electrons between the atoms, as in an electride, count as an atom's unless the density has a maximum there.", "The values leave out spin–orbit coupling.", "The remaining notes are on the crystal's structure and ground state.", "r²SCAN can give a metal moments that are too large, or that the real one lacks, and can choose the wrong order."], "caution": "The crystal's structure or ground state is in some doubt; see the notes after the results.", "structure": {"cell": {"a": 4.622, "b": 8.38, "c": 4.627, "beta": 107.88}, "sites": [["V", "2a", 0, 0, 0], ["Ni", "2d", 0, 0.5, 0.5], ["Pt", "4g", 0, 0.3399, 0], ["Pt", "4h", 0, 0.1588, 0.5]], "relaxed_in": "r²SCAN", "starting_structure": "a calculated one from the Alexandria database"}, "values": {"mean_charges_e": {"V": 1.41, "Ni": 0.36, "Pt": -0.44}, "charges_of_unlike_sites_e": {"Pt1": -0.49, "Pt2": -0.4}, "mean_basin_volumes_Å3": {"V": 9.0, "Ni": 10.3, "Pt": 16.5}}, "ground_state": {"method": "r²SCAN", "program": "our DFT code", "energy_above_hull_meV_per_atom": 70, "magnetic_order": "ferromagnetic", "kind_of_order_is_decided_in_this_method": false}, "notes_on_the_results": {"notes": ["The remaining notes are on the crystal's structure and ground state.", "The crystal lies 70 meV per atom above another structure of this formula, one built by analogy with a form of NiPt₄Ga, in space group Cmmm.", "The magnetic order is undecided, since the lowest states are too close to rank with confidence."]}, "run_times": {"this_property": ["Our DFT code, r²SCAN single point with Bader charges (6 atoms, 972 k-points, spin-polarised): 73 s on 16 vCPUs (Intel Xeon)."]}}